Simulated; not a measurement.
{"formula": "TlMnIO6", "space_group": "P312", "property": "Bader charges", "method": {"name": "r²SCAN, with Bader's analysis of the density", "program": "our DFT code", "known_error": "In our tests on over 100 crystals, our DFT code's and VASP's mean charges of an element differed by 0.01 e in the median, and by about 0.3 e at most, in perchlorates, where our DFT code's match a calculation with all the electrons."}, "notes": ["A Bader charge is not an oxidation state: in a salt it's usually smaller, and in an alloy it also counts how the atoms share the space.", "Our own script averages the atoms' charges, and gives any maximum of the density on a bond between two like atoms of a non-metal or metalloid to those atoms.", "The values leave out spin–orbit coupling.", "The remaining notes are on the crystal's structure and ground state.", "r²SCAN can choose the wrong magnetic order, or give one to a crystal that really has none."], "caution": "The crystal's structure or ground state is in some doubt; see the notes after the results.", "structure": {"cell": {"a": 5.035, "c": 6.309}, "sites": [["Tl", "1a", 0, 0, 0], ["Mn", "1d", "1/3", "2/3", 0.5], ["I", "1f", "2/3", "1/3", 0.5], ["O", "6l", 0.3805, 0.0014, 0.6681]], "relaxed_in": "r²SCAN", "starting_structure": "a calculated one, made by putting other elements into a structure from the Materials Project or the Crystallography Open Database and relaxing it with the learned potential PET-OMat"}, "values": {"mean_charges_e": {"Tl": 0.9, "Mn": 1.98, "I": 3.56, "O": -1.07}, "mean_basin_volumes_Å3": {"Tl": 31.7, "Mn": 6.8, "I": 8.8, "O": 14.7}}, "ground_state": {"method": "r²SCAN", "program": "our DFT code", "energy_above_hull_meV_per_atom": 25, "magnetic_order": "antiferromagnetic"}, "notes_on_the_results": {"notes": ["The basins leave out 2% of the cell, where the density is under 0.001 electrons per bohr³.", "The remaining notes are on the crystal's structure and ground state.", "Without a U, the gap in r²SCAN of a compound with moments on an open d shell can be several times too narrow."]}, "run_times": {"this_property": ["Our DFT code, r²SCAN single point with Bader charges (18 atoms, 192 k-points, spin-polarised): 40 s on 16 vCPUs (AMD EPYC)."]}}